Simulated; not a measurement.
{"formula": "PuAgSn", "space_group": "P6_3/mmc", "property": "Bader charges", "method": {"name": "r²SCAN, with Bader's analysis of the density", "program": "our DFT code", "known_error": "In our tests on over 100 crystals, our DFT code's and VASP's mean charges of an element differed by 0.01 e in the median, and by about 0.3 e at most, in perchlorates, where our DFT code's match a calculation with all the electrons."}, "notes": ["A Bader charge is not an oxidation state: in a salt it's usually smaller, and in an alloy it also counts how the atoms share the space.", "Our own script averages the atoms' charges, and gives any maximum of the density on a bond between two like atoms of a non-metal or metalloid to those atoms.", "Electrons between the atoms, as in an electride, count as an atom's unless the density has a maximum there.", "The values leave out spin–orbit coupling.", "The remaining notes are on the crystal's structure and ground state.", "A partly filled 5f shell has several states in r²SCAN, and a calculation can end in one that is up to 0.1 eV per atom above the lowest, with another gap and another ranking of the magnetic orders. In our tests, r²SCAN's volumes for metals with moments on plutonium ran from 6% too small to 10% too large.", "The ground state's moments on plutonium are the spins alone, without the orbital moments that spin–orbit coupling brings. The real moments on plutonium, and their order, may be quite different, and in many such metals they vanish.", "DFT can miss strong correlation in the 5f bands of plutonium, so the real states at the Fermi level may be quite different.", "r²SCAN can give a metal moments that are too large, or that the real one lacks, and can choose the wrong order."], "caution": "The crystal's structure or ground state is in some doubt; see the notes after the results.", "values": {"mean_charges_e": {"Pu": 1.1, "Ag": -0.54, "Sn": -0.56}, "mean_basin_volumes_Å3": {"Pu": 22.6, "Ag": 21.8, "Sn": 26.5}}, "structure": {"cell": {"a": 4.975, "c": 6.61}, "sites": [["Pu", "2a", 0, 0, 0], ["Ag", "2c", "1/3", "2/3", 0.25], ["Sn", "2d", "1/3", "2/3", 0.75]], "relaxed_in": "r²SCAN", "starting_structure": "a calculated one from the Open Quantum Materials Database"}, "ground_state": {"method": "r²SCAN", "program": "our DFT code", "energy_above_hull_meV_per_atom": 16, "magnetic_order": "ferromagnetic", "kind_of_order_is_decided_in_this_method": false}, "notes_on_the_results": {"notes": ["The remaining notes are on the crystal's structure and ground state.", "The crystal lies 16 meV per atom above another structure of this formula, one built by analogy with a form of CeAgSn, in space group P6_3/mmc too, with much the same sites but 6% larger in volume.", "The magnetic order is undecided, since the lowest states are too close to rank with confidence.", "Spin–orbit coupling takes the ground state's density of states at the Fermi level from 1.20 to 0.96 per eV per atom. So large a change may come from a sharp peak, and is then unreliable."]}, "run_times": {"this_property": ["Our DFT code, r²SCAN single point with Bader charges (6 atoms, 1,152 k-points, spin-polarised): 2.5 min on 4 vCPUs (Intel Xeon)."]}}